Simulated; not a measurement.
{"series": "Al(N(CH3)2)Cl* → Al(N(CH3)2)* + Cl*, on the clean faces of conductors", "what_changes": "the face", "about": "These values are gathered from the members' own records, and the series may have further members that aren't given here. A pair of members is compared in the methods that have both. The methods disagree on it if two put it in opposite orders, each by more than any stated margin, and it's otherwise too close to tell if one is within that margin. Signs are counted likewise. A percentage is null where the mean size is within the margin. Agreement between methods doesn't show that they're right.", "quantities": [{"quantity": "the reaction's energy, in eV", "methods_and_checks": ["Plane-wave PAW DFT. rev-vdW-DF2 made the structures and vibrations, from starts that learned potentials proposed, and r²SCAN+rVV10, optB88-vdW and RPBE are single points on those structures. optB88-vdW is close kin to rev-vdW-DF2, so their agreement shows little, and RPBE has no dispersion, so it binds large fragments too weakly. A star marks what is adsorbed. Each fragment is alone in its cell on a clean face, where a film that grows is crowded and rough. Energies are electronic, with no zero-point energy unless they say so. Against 9 binding energies of H, O and small molecules on Ru, Rh and Ir, derived from measurements, the mean absolute error was 0.33 eV (29% of the mean size) in rev-vdW-DF2, 0.49 (43%) in r²SCAN+rVV10, 0.33 (29%) in optB88-vdW and 0.29 (25%) in RPBE. In rev-vdW-DF2, all of them were too strong. RPBE's error is mostly that of NH₃ and two alkanes, which it binds too weakly or not at all. In rev-vdW-DF2, 7 differences between them of over 0.2 eV (0.61 on average) were 25% off, and 100% had the right sign. So rev-vdW-DF2 missed our pass mark (0.2 eV and 25%, with differences under 50% off and 85% right in sign). Trends between faces are barely tested. No measured case had a halogen, a precursor or a large ligand, or was on Mo or a compound. In all 26 whole reactions that were checked against tabulated enthalpies (of metal halides, carbonyls and RuO₄), all four methods put the way from the gaseous precursor to the film too far uphill, by a mean 1.6 to 1.9 eV a molecule (47% to 57% of the mean size). Their spread doesn't show this error, and how it's shared among the steps is unknown."], "members": [{"member": "Al₃Sc(111)", "rev-vdW-DF2": 0.28, "r²SCAN+rVV10": 0.23, "optB88-vdW": 0.32, "RPBE": 0.06}, {"member": "Al₃Ta(110)", "rev-vdW-DF2": 0.75, "r²SCAN+rVV10": 0.9, "optB88-vdW": 0.76, "RPBE": 0.74}, {"member": "Al₃Ti(110)", "rev-vdW-DF2": 0.89, "r²SCAN+rVV10": 0.99, "optB88-vdW": 0.93, "RPBE": 0.9}, {"member": "CoAl(110)", "rev-vdW-DF2": 0.04, "r²SCAN+rVV10": -0.14, "optB88-vdW": 0.15, "RPBE": -0.07}, {"member": "D0₂₃-ZrAl₃(110)", "rev-vdW-DF2": 0.42, "r²SCAN+rVV10": 0.42, "optB88-vdW": 0.46, "RPBE": 0.4}, {"member": "IrAl(110)", "rev-vdW-DF2": 0.69, "r²SCAN+rVV10": 0.65, "optB88-vdW": 0.8, "RPBE": 0.49}, {"member": "NiAl(100)", "rev-vdW-DF2": -0.03, "r²SCAN+rVV10": -0.05, "optB88-vdW": 0.01, "RPBE": 0.15}, {"member": "NiAl(110)", "rev-vdW-DF2": 0.96, "r²SCAN+rVV10": 0.92, "optB88-vdW": 1.04, "RPBE": 0.79}, {"member": "Ni₂Al₃(10-11)", "rev-vdW-DF2": 0.01, "r²SCAN+rVV10": 0.04, "optB88-vdW": 0.03, "RPBE": 0.09}, {"member": "RhAl(110)", "rev-vdW-DF2": 0.45, "r²SCAN+rVV10": 0.37, "optB88-vdW": 0.55, "RPBE": 0.29}, {"member": "RuAl(100)", "rev-vdW-DF2": 0.2, "r²SCAN+rVV10": 0.5, "optB88-vdW": 0.2, "RPBE": 0.15}, {"member": "RuAl(110)", "rev-vdW-DF2": 0.25, "r²SCAN+rVV10": 0.26, "optB88-vdW": 0.31, "RPBE": 0.1}, {"member": "γ-TiAl(110)", "rev-vdW-DF2": 0.81, "r²SCAN+rVV10": 0.92, "optB88-vdW": 0.84, "RPBE": 0.84}, {"member": "η₂-CuAl(001)", "rev-vdW-DF2": 0.22, "r²SCAN+rVV10": 0.26, "optB88-vdW": 0.22, "RPBE": 0.27}, {"member": "θ-CuAl₂(001)", "rev-vdW-DF2": 0.51, "r²SCAN+rVV10": 0.64, "optB88-vdW": 0.59, "RPBE": 0.49}, {"member": "θ-CuAl₂(101)", "rev-vdW-DF2": 0.24, "r²SCAN+rVV10": 0.12, "optB88-vdW": 0.32, "RPBE": 0.27}], "agreement": {"margin": 0.05, "all methods but RPBE": {"on_each_member's_sign": {"agree": 13, "disagree": 1, "too_close_to_tell": 2}, "on_each_pair's_order": {"agree": 95, "disagree": 9, "too_close_to_tell": 16}}, "all methods": {"on_each_member's_sign": {"agree": 13, "disagree": 1, "too_close_to_tell": 2}, "on_each_pair's_order": {"agree": 88, "disagree": 17, "too_close_to_tell": 15}}, "r²SCAN+rVV10 against rev-vdW-DF2": {"on_each_member's_sign": {"agree": 13, "disagree": 0, "too_close_to_tell": 3}, "on_each_pair's_order": {"agree": 99, "disagree": 5, "too_close_to_tell": 16}, "mean_difference": 0.0213, "mean_absolute_difference_as_percent_of_the_mean_size": 20.7, "mean_absolute_difference_in_changes_between_members_as_percent_of_their_mean_size": 35.5}, "optB88-vdW against rev-vdW-DF2": {"on_each_member's_sign": {"agree": 13, "disagree": 0, "too_close_to_tell": 3}, "on_each_pair's_order": {"agree": 105, "disagree": 0, "too_close_to_tell": 15}, "mean_difference": 0.0525, "mean_absolute_difference_as_percent_of_the_mean_size": 12.4, "mean_absolute_difference_in_changes_between_members_as_percent_of_their_mean_size": 11.6}, "RPBE against rev-vdW-DF2": {"on_each_member's_sign": {"agree": 13, "disagree": 0, "too_close_to_tell": 3}, "on_each_pair's_order": {"agree": 95, "disagree": 5, "too_close_to_tell": 20}, "mean_difference": -0.0456, "mean_absolute_difference_as_percent_of_the_mean_size": 22.1, "mean_absolute_difference_in_changes_between_members_as_percent_of_their_mean_size": 34.9}}}, {"quantity": "the barrier, as the rise from the reactants to the highest of them, the top and the products, in eV", "methods_and_checks": ["Plane-wave PAW DFT. rev-vdW-DF2 made the structures and vibrations, from starts that learned potentials proposed, and r²SCAN+rVV10, optB88-vdW and RPBE are single points on those structures. optB88-vdW is close kin to rev-vdW-DF2, so their agreement shows little, and RPBE has no dispersion, so it binds large fragments too weakly. A star marks what is adsorbed. Each fragment is alone in its cell on a clean face, where a film that grows is crowded and rough. Energies are electronic, with no zero-point energy unless they say so. Against 15 barriers of small molecules on Ru, Rh, Ir and NiAl, derived from measurements (three are those of functionals that match molecular beams, one of them RPBE), the mean absolute error was 0.41 eV (46% of the mean size) in rev-vdW-DF2, 0.50 (55%) in r²SCAN+rVV10, 0.35 (39%) in optB88-vdW and 0.16 (18%) in RPBE. On average rev-vdW-DF2 put the 7 from the gas 0.56 eV (77%) too low, the 5 splittings on the surface 0.29 eV (31%) too low and the 3 recombinations 0.28 eV (22%) too high. In rev-vdW-DF2, 29 differences between them of over 0.2 eV (0.87 on average) were 58% off, and 86% had the right sign. So rev-vdW-DF2 missed our pass mark (0.2 eV and 25%, with differences under 50% off and 85% right in sign). RPBE met it. Trends between faces are barely tested. No measured case had a halogen, a precursor or a large ligand, or was on Mo or a silicide. In all 26 whole reactions that were checked against tabulated enthalpies (of metal halides, carbonyls and RuO₄), all four methods put the way from the gaseous precursor to the film too far uphill, by a mean 1.6 to 1.9 eV a molecule (47% to 57% of the mean size). Their spread doesn't show this error, and how it's shared among the steps is unknown."], "members": [{"member": "Al₃Sc(111)", "rev-vdW-DF2": 0.47, "r²SCAN+rVV10": 0.49, "optB88-vdW": 0.48, "RPBE": 0.25}, {"member": "Al₃Ta(110)", "rev-vdW-DF2": 0.75, "r²SCAN+rVV10": 0.9, "optB88-vdW": 0.76, "RPBE": 0.74}, {"member": "Al₃Ti(110)", "rev-vdW-DF2": 0.89, "r²SCAN+rVV10": 0.99, "optB88-vdW": 0.93, "RPBE": 0.9}, {"member": "CoAl(110)", "rev-vdW-DF2": 0.48, "r²SCAN+rVV10": 0.36, "optB88-vdW": 0.56, "RPBE": 0.38}, {"member": "D0₂₃-ZrAl₃(110)", "rev-vdW-DF2": 0.59, "r²SCAN+rVV10": 0.69, "optB88-vdW": 0.6, "RPBE": 0.59}, {"member": "IrAl(110)", "rev-vdW-DF2": 0.86, "r²SCAN+rVV10": 0.85, "optB88-vdW": 0.93, "RPBE": 0.7}, {"member": "NiAl(100)", "rev-vdW-DF2": 0.5, "r²SCAN+rVV10": 0.58, "optB88-vdW": 0.51, "RPBE": 0.75}, {"member": "NiAl(110)", "rev-vdW-DF2": 1.0, "r²SCAN+rVV10": 1.03, "optB88-vdW": 1.04, "RPBE": 0.82}, {"member": "Ni₂Al₃(10-11)", "rev-vdW-DF2": 0.45, "r²SCAN+rVV10": 0.56, "optB88-vdW": 0.46, "RPBE": 0.61}, {"member": "RhAl(110)", "rev-vdW-DF2": 0.66, "r²SCAN+rVV10": 0.64, "optB88-vdW": 0.72, "RPBE": 0.5}, {"member": "RuAl(100)", "rev-vdW-DF2": 0.43, "r²SCAN+rVV10": 0.7, "optB88-vdW": 0.44, "RPBE": 0.51}, {"member": "RuAl(110)", "rev-vdW-DF2": 0.26, "r²SCAN+rVV10": 0.32, "optB88-vdW": 0.31, "RPBE": 0.54}, {"member": "γ-TiAl(110)", "rev-vdW-DF2": 0.81, "r²SCAN+rVV10": 0.94, "optB88-vdW": 0.84, "RPBE": 0.84}, {"member": "η₂-CuAl(001)", "rev-vdW-DF2": 0.65, "r²SCAN+rVV10": 0.81, "optB88-vdW": 0.66, "RPBE": 0.76}, {"member": "θ-CuAl₂(001)", "note": "The top moves an atom of the slab by 0.78 Å, so it doesn't simply lie on the face as that was cut.", "rev-vdW-DF2": 0.78, "r²SCAN+rVV10": 0.82, "optB88-vdW": 0.81, "RPBE": 0.95}, {"member": "θ-CuAl₂(101)", "rev-vdW-DF2": 0.77, "r²SCAN+rVV10": 0.86, "optB88-vdW": 0.78, "RPBE": 0.86}], "agreement": {"margin": 0.05, "all methods but RPBE": {"on_each_member's_sign": {"agree": 16, "disagree": 0}, "on_each_pair's_order": {"agree": 87, "disagree": 7, "too_close_to_tell": 26}}, "all methods": {"on_each_member's_sign": {"agree": 16, "disagree": 0}, "on_each_pair's_order": {"agree": 70, "disagree": 21, "too_close_to_tell": 29}}, "r²SCAN+rVV10 against rev-vdW-DF2": {"on_each_member's_sign": {"agree": 16, "disagree": 0}, "on_each_pair's_order": {"agree": 89, "disagree": 2, "too_close_to_tell": 29}, "mean_difference": 0.0744, "mean_absolute_difference_as_percent_of_the_mean_size": 14.4, "mean_absolute_difference_in_changes_between_members_as_percent_of_their_mean_size": 41.7}, "optB88-vdW against rev-vdW-DF2": {"on_each_member's_sign": {"agree": 16, "disagree": 0}, "on_each_pair's_order": {"agree": 101, "disagree": 0, "too_close_to_tell": 19}, "mean_difference": 0.03, "mean_absolute_difference_as_percent_of_the_mean_size": 4.6, "mean_absolute_difference_in_changes_between_members_as_percent_of_their_mean_size": 11.1}, "RPBE against rev-vdW-DF2": {"on_each_member's_sign": {"agree": 16, "disagree": 0}, "on_each_pair's_order": {"agree": 78, "disagree": 11, "too_close_to_tell": 31}, "mean_difference": 0.0219, "mean_absolute_difference_as_percent_of_the_mean_size": 19.4, "mean_absolute_difference_in_changes_between_members_as_percent_of_their_mean_size": 76.4}}}]}